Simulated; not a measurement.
{"formula": "YFeSi2", "space_group": "P2_1/m", "property": "surface energy and work function", "of": {"face": "(1 0 0)", "termination": "Y, with Si at 0.28 Å beneath it as cut"}, "method": {"name": "r²SCAN on a slab", "program": "dft", "known_error": "In our r²SCAN tests on four faces of Fe and Ni, work functions were 0.25 to 1.0 eV too low, and Fe's mean surface energy matched measurement; other magnets' are untested."}, "notes": ["The slab was started in the crystal's magnetic order, and no other was tried at the face.", "The surface stress is rough: in our test on one face of a metal, it went from 0.8 to 1.9 N/m with the mesh and the thickness.", "The moments are sizes, for each element's outermost atoms, however deep those lie. Each is within a sphere whose radius is about 0.4 of its atom's shortest bond, so a change in that bond at the face changes the value by that alone.", "The cut breaks 25.4 Y–Si (2.88 to 3.23 Å), 6.4 Fe–Si (2.33 Å) and 6.4 Si–Si (2.48 Å) bonds per nm², for the two new faces together.", "The slab is bare and stoichiometric. A learned potential (PET-OMat) chose its cut and starting positions, from which r²SCAN relaxed it. A reconstruction may have been missed, and no other thickness was tried."], "caution": "The crystal's structure or ground state is in some doubt; see the notes after the results.", "values": {"surface_energy_J_per_m2": 1.54, "work_function_eV": 3.02, "tensile_surface_stress_averaged_over_directions_N_per_m": 0.5, "outer_atoms_move_out_from_slab_middle_A": {"Y": -0.33}, "moment_within_spheres_of_topmost_atoms_μB": {"Fe": 1.14}, "their_moment_within_spheres_in_the_crystal_μB": {"Fe": 0.84}}, "structure": {"cell": {"a": 4.259, "b": 3.958, "c": 7.946, "beta": 103.48}, "sites": [["Y", "2e", 0.1058, 0.25, 0.2076], ["Fe", "2e", 0.3848, 0.25, 0.6109], ["Si", "2e", 0.4558, 0.25, 0.9024], ["Si", "2e", 0.8274, 0.25, 0.505]], "relaxed_in": "r²SCAN", "starting_structure": "a calculated one, made by putting other elements into a structure from the Materials Project or the Crystallography Open Database and relaxing it with the learned potential PET-OMat", "slab": {"atoms": 64, "thickness_A": 16.6, "surface_cell": {"a": 7.95, "b": 7.92, "gamma": 90.0}}}, "ground_state": {"method": "r²SCAN", "program": "dft", "energy_above_hull_meV_per_atom": 0, "magnetic_order": "antiferromagnetic"}, "notes_on_the_results": {"notes": ["The remaining notes are on the crystal's structure and ground state.", "Learned potentials relaxed some other structures of this formula and put them higher, and DFT didn't calculate them, so one may still be lower.", "DFT often gives a metal weak moments that the real one lacks, so this one's may not be real.", "In its magnetic order, a distortion shifts atoms by up to 0.01 Å, which is averaged out in the structure that is given."]}, "run_times": {"this_property": ["The learned potential PET-OMat, first guess at the structure, which DFT may not use (32 atoms): 8 s on 4 vCPUs (AMD EPYC).", "The learned potential PET-OMat, screening and relaxations of candidate slabs, 4 runs: from 41 s (at most 96 atoms, 1 face) to 3.8 min (at most 160 atoms, 8 faces) on 16 vCPUs, summing to 7.8 min.", "r²SCAN relaxation in a fixed cell, 4 runs (spin-polarised, cell with vacuum): from 89 s (64 atoms, 20 k-points, 5 steps) to 8.3 min (96 atoms, 15 k-points, 7 steps) on 16 vCPUs, summing to 18 min.", "r²SCAN single point, 7 runs (spin-polarised): from 2.8 min (32 atoms, 448 k-points) to 24 min (96 atoms, 28 k-points, cell with vacuum) on 16 vCPUs, summing to 67 min.", "Together these used 25 vCPU-hours.", "These runs were for 4 cuts of its faces together."]}}